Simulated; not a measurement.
{"formula": "ZrB12", "space_group": "Fm-3m", "property": "pair of antisites", "of": {"defect": "B and Zr on each other's sites", "ends_as": "another defect, in which an exchanged atom lies far from the site that it was given", "charge": 0}, "method": {"name": "r²SCAN supercell, relaxed in a fixed cell", "program": "dft", "known_error": "It wasn't checked against measurement; in seven tests a larger cell changed it by up to 0.34 eV, and may change it by more where the two atoms aren't neighbours or leave their sites."}, "notes": ["Two nearby atoms of unlike elements, from among B and Zr, were exchanged in a supercell of 104 atoms that repeats every 10.5 Å, and all atoms were relaxed in the fixed cell."], "caution": "Some of these results are doubtful; see the notes after them.", "values": {"energy_to_exchange_two_nearby_atoms_eV": 6.73}, "structure": {"cell": {"a": 7.393}, "sites": [["Zr", "4a", 0, 0, 0], ["B", "48i", 0.5, 0.1696, 0.1696]], "relaxed_in": "r²SCAN", "starting_structure": "a measured one from the Crystallography Open Database"}, "ground_state": {"method": "r²SCAN", "program": "dft", "energy_above_hull_meV_per_atom": 17, "magnetic_order": "none"}, "notes_on_the_results": {"notes": ["The cheapest pair that stays exchanged is B–Zr (4.10 Å), whose exchange takes 6.73 eV.", "The exchanged Zr ends 1.1 Å and the exchanged B ends 1.3 Å from the site that it was given, so the energy is that of what the swap turns into, and not of a plain pair of antisites. The distances that shorten by 0.4 Å or more, to under 3.6 Å, are 4 B–Zr from 3.03 to 2.48 Å, 2 B–B from 2.99 to 1.80 Å, 2 B–Zr from 3.45 to 2.81 Å, 4 B–B from 2.75 to 1.86 Å, 6 B–B from 2.51 to 1.93 Å, 4 B–B from 2.75 to 2.00 Å and 47 more, which may include new bonds. Besides, 5 B and 1 Zr move by 0.6 to 1.9 Å.", "A learned potential (PET-OMat) gave DFT its first guess. It also pushed the atoms around this pair to look for other minima, and the lowest that it reached in that way led DFT to the form that counts. Also relaxed: B–Zr (4.10 Å) from its first guess, 2.08 eV higher. B–Zr (2.75 Å) doesn't count, since on relaxing one of the two atoms goes back to its own site."]}, "run_times": {"this_property": ["The learned potential PET-OMat, relaxations of a supercell with an antisite pair, 2 runs (104 atoms, 1 defect position): 47 to 89 s each on 16 vCPUs (AMD EPYC).", "r²SCAN relaxation in a fixed cell, 4 runs (104 atoms, 3×3×3 k-mesh): from 43 s (6 steps) to 98 s (14 steps) on 16 vCPUs (AMD EPYC), summing to 4.6 min.", "r²SCAN single point, 7 runs (104 atoms): from 51 s (3×3×3 k-mesh, spin-polarised) to 2.7 min (6×6×6 k-mesh) on 16 vCPUs (AMD EPYC), summing to 8.6 min.", "r²SCAN single point, 2 runs (13 atoms): 6 s (6×6×6 k-mesh) and 8 s (12×12×12 k-mesh) on 4 vCPUs (AMD EPYC).", "Together these used 4.1 vCPU-hours.", "Its runs, timed or not, include those on the perfect crystal."]}}